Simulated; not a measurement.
{"material": "amorphous Al₇₀Nb₂₄La₆ oxide", "nominal_atomic_percent": {"Al": 25.55, "La": 2.19, "Nb": 8.76, "O": 63.5}, "how_its_cells_were_made": "The learned potential PET-MAD-S 1.6 cooled 6 melts of about 100 atoms (starting temperature 3500 to 4000 K) at 77 to 88 K/ps, with its pressure corrected to DFT's, to 45% of their starting temperature, and then to 300 K in a few ps. VASP, in r²SCAN+rVV10 without spin, then relaxed each glass's atoms and volume at 0 K. Springs kept the hot anions from pairing. So fast a quench leaves more disorder than a real glass has, and the composition may really crystallise or unmix.", "cells": 6, "density": {"method": "The volume that VASP's r²SCAN+rVV10 gave after the learned potential's quench.", "known_error": "It was 4% from the measured density (root mean square) in 45 oxide glasses and dense films.", "g_per_cm3": 3.9}, "thermal_conductivity": {"method": "Calculated by the harmonic theory of Allen and Feldman, in r²SCAN+rVV10 without spin, by our plane-wave PAW DFT code. That relaxed each cell's atoms again at its volume, to 0.003 eV/Å, and found its force constants by perturbation theory, at 500 eV and Γ. They were interpolated to 4×4×4 wavevectors, with the long-ranged forces of the Born charges. A mode's diffusivity sums its couplings to the others by the heat flux, and we gave that sum's delta function a Gaussian's standard deviation of 1.3 to 1.4 meV, which is four spacings of the lower half of the modes. The modes have Bose–Einstein statistics, and the structure is frozen at every temperature. Anharmonicity, the long free paths of sound waves, any electrons' heat and a film's interfaces are left out.", "known_error": "It usually reads low, and it failed its check on films. For about 55 bulk oxide glasses at room temperature, it gave a median 0.8 of the measured value, and 0.65 to 1.1 for eight in ten. About a quarter of those were measured as diffusivities, which we multiplied by our own heat capacities. For 19 oxide and nitride films the median was 0.8 too, but that range was 0.5 to 1.6, and it predicted the changes between one laboratory's films no better than assuming none. In–Zn and In–Ga–Zn oxides read 0.45 to 0.75, and no oxide of Hf or Zr could be checked. Other temperatures are nearly unchecked, and the cold values can be much lower still, as Si₃N₄'s was at 100 K.", "numerical_tests": "In tests on three to fourteen oxide cells each, other k-points, a higher cutoff or HSE06 moved the value at 300 K by under 2%. Twice the atoms moved Al₂O₃'s by 2%, and SiO₂'s by −1 ± 8%. VASP's force constants, with our own sum, agreed within 3% in two cells.", "cautions": ["Some of these results are doubtful; see the notes after them."], "at_300_k_w_per_m_k": 1.05, "its_standard_error_over_the_cells": 0.02, "by_cell_at_300_k_w_per_m_k": {"1": 1.0, "2": 0.984, "3": 1.04, "4": 1.12, "5": 1.1, "6": 1.04}, "thermal_diffusivity_at_300_k_mm2_per_s": 0.448, "by_temperature_w_per_m_k": {"100 K": 0.44, "150 K": 0.662, "200 K": 0.83, "250 K": 0.955, "300 K": 1.05, "400 K": 1.17, "500 K": 1.24, "600 K": 1.28}, "notes_on_the_results": {"cautions": ["In cell 6, some interpolated modes away from Γ are imaginary, and are left out."]}}, "minimum_thermal_conductivity": {"method": "Cahill and Pohl's formula, for comparison, with the speeds of sound from Voigt's averages of VASP's r²SCAN+rVV10 elastic constants. For those a learned potential proposed how the ions follow a strain.", "known_error": "For about 75 oxides and nitrides, the value at 300 K was a median 1.0 times the measured one, and 0.7 to 1.6 for eight in ten. Such cells' Young's moduli average about a fifth under the measured ones, so the speeds are probably a tenth low.", "longitudinal_and_transverse_speeds_km_per_s": [6.28, 3.36], "at_300_k_w_per_m_k": 1.2, "at_high_temperature_w_per_m_k": 1.4}, "thermodynamics": {"method": "Our harmonic sums over the same r²SCAN+rVV10 modes of our DFT code, at constant volume.", "known_error": "They weren't checked against measurements. They leave out anharmonicity, expansion, the glass transition and the configurational entropy.", "heat_capacity_j_per_g_k": {"100 K": 0.202, "150 K": 0.332, "200 K": 0.442, "250 K": 0.531, "300 K": 0.6, "400 K": 0.694, "500 K": 0.751, "600 K": 0.787}, "vibrational_entropy_at_300_k_j_per_k_and_mole_of_atoms": 15.5, "zero_point_energy_mev_per_atom": 83.7}, "vibrations": {"method": "Our sums over the same harmonic r²SCAN+rVV10 modes and Allen–Feldman diffusivities of our DFT code, with the cells pooled. A participation ratio is 1 where all atoms share a mode's energy equally.", "known_error": "They weren't checked against measurements. In four cells of various glasses, VASP's wavenumbers agreed within about 5 cm⁻¹ (root mean square). So small a cell describes the lowest band poorly, and overstates a localised mode's participation ratio.", "columns": ["per cent of the modes", "their mean diffusivity in mm²/s", "per cent of the conductivity at 300 K", "their mean participation ratio at Γ", "per cent of the infrared intensity at Γ, by the Born charges of every cell"], "by_wavenumber_per_cm": {"0 to 100": [4.9, 0.768, 12.4, 0.18, 0.8], "100 to 200": [13.0, 0.538, 22.0, 0.38, 3.0], "200 to 300": [15.3, 0.503, 22.6, 0.48, 6.7], "300 to 400": [14.3, 0.445, 16.7, 0.47, 10.8], "400 to 500": [12.1, 0.37, 10.2, 0.41, 13.7], "500 to 600": [11.5, 0.306, 6.7, 0.36, 18.6], "600 to 700": [9.6, 0.286, 4.3, 0.32, 18.7], "700 to 800": [8.0, 0.277, 2.7, 0.27, 14.6], "800 to 900": [7.1, 0.259, 1.8, 0.21, 8.9], "900 to 1000": [3.7, 0.213, 0.6, 0.12, 3.7], "1000 to 1100": [0.4, 0.101, 0.0, 0.05, 0.5]}}, "dielectric_response": {"method": "Perturbation theory in r²SCAN+rVV10 by our DFT code, on a shifted 2×2×2 mesh, with the ions' part from the harmonic modes at Γ. One soft mode can dominate that part in a cell, so these are medians over every cell.", "known_error": "These weren't themselves checked against measurements. In 356 oxide cells both constants were a median 2% above those of a method in VASP, whose static constant erred by about 25% against measured oxides. That one was 1.6 to 1.8 times too high for five of nine films with much La or Zr, and only 0.4 to 0.6 of the four highest measured constants, those of Nb₂O₅, SrTa₂O₆, LaLuO₃ and a bismuth borate.", "electronic_dielectric_constant": 3.42, "static_dielectric_constant": 12.4, "mean_born_charges_e": {"Al": 2.94, "La": 4.13, "Nb": 5.13, "O": -2.03}}, "run_times": ["r²SCAN+rVV10 relaxation, perturbation theory with a field and Allen–Feldman sums in our DFT code, 6 runs (98 to 104 atoms): 290 to 546 s each on 16 vCPUs (AMD EPYC)."]}